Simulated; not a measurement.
{"formula": "TlPu2Cl6", "space_group": "C2/m", "property": "relaxed structure and formation energy", "method": {"name": "r²SCAN+U (U = 1 eV on Pu)", "program": "dft", "known_error": "On 18 oxides and halides of Np and Pu in our tests, each left out of the fit of its elements' energies, it missed measured formation enthalpies by 0.04 eV per atom on average, but, partly against estimated enthalpies, it put some halides 0.05 to 0.27 too low."}, "notes": ["A learned potential took the relaxation's first steps, and DFT finished it. No distortion of lower symmetry was looked for, except any that an order of spins or orbitals brings, so the crystal may be unstable against one.", "The values with spin–orbit coupling rest on a further run, with no atom moved and the spins started along c. All the others leave it out.", "The hull is built from a list of measured and predicted phases of these elements, in the same method. Most of those were relaxed by a learned potential and then loosely by DFT, which in a few left the potential's cell as it was.", "The energies of the metals with a U, and of O₂, F₂ and Cl₂, each have a shift that is fitted to measured formation enthalpies.", "The density takes Pu's mass number as 244.", "A label such as Cl1 counts that element's sites, in the structure's order.", "The formation energy is relative to hcp Tl, Pu's fitted energy and Cl₂'s fitted energy.", "The moments on plutonium are the spins alone, without the orbital moment, which opposes the spin and is usually as large or larger. The real moments on plutonium, and their order, may be quite different, or they may vanish. With five 5f electrons plutonium's real moment is about 1 μB at most, and with six it is zero, so a larger spin here doesn't mean a larger real moment.", "Plutonium has no stable isotope, so this crystal is radioactive.", "Its two gaps alone don't show whether spin–orbit coupling has inverted the bands.", "The formation energy isn't corrected for spin–orbit coupling.", "In our tests on NpO₂ and PuO₂, the gap in r²SCAN+U was 0.9 to 1.4 eV too narrow (against the measured gaps in McCleskey et al., J. Appl. Phys. 113, 013515, 2013).", "r²SCAN+U can choose the wrong magnetic order, or give one to a crystal that really has none."], "caution": "Some of these results are doubtful; see the notes after them.", "values": {"formation_energy_eV_per_atom": -2.132, "energy_above_hull_meV_per_atom": 57, "band_gap_eV": 0.16, "gap_is_direct": true, "least_direct_gap_eV": 0.16, "density_g_per_cm3": 4.82, "volume_Å3_per_atom": 34.63, "magnetic_order": "ferromagnetic", "kind_of_order_is_decided_in_this_method": false, "net_moment_μB_per_formula_unit": 11.0, "band_gap_with_spin_orbit_eV": 0.25, "dimensions_of_bonding": 3, "is_polar": false, "nearest_neighbours_Å": {"Pu–Cl": 2.8, "Tl–Cl": 3.23}, "neighbours": {"Tl": "6 Cl (4 at 3.23 and 2 at 3.24 Å) [TlCl₆ octahedron, angles 87 to 93°]", "Pu": "6 Cl (2 at 2.80 and 4 at 2.81 Å) [PuCl₆ octahedron, angles 81 to 98°]", "Cl1": "2 Pu at 2.80 Å (98° apart) and 1 Tl at 3.24 Å", "Cl2": "2 Pu at 2.81 Å (99° apart) and 1 Tl at 3.23 Å"}, "lowest_mixture_of_other_formulas": [{"formula": "Pu2Cl5", "space_group": "C2/c", "share_of_atoms": 0.622, "formation_energy_eV_per_atom": -2.451, "structure_is_from": "OQMD"}, {"formula": "Tl2PuCl5", "space_group": "Pnma", "share_of_atoms": 0.356, "formation_energy_eV_per_atom": -1.865, "structure_is_from": "Alexandria"}, {"formula": "Tl", "share_of_atoms": 0.022}], "energy_above_that_mixture_meV_per_atom": 57}, "structure": {"cell": {"a": 7.491, "b": 12.595, "c": 6.607, "beta": 90.45}, "sites": [["Tl", "2a", 0, 0, 0], ["Pu", "4h", 0, 0.3329, 0.5], ["Cl", "4i", 0.3549, 0, 0.7239], ["Cl", "8j", 0.1886, 0.1858, 0.2631]], "relaxed_in": "r²SCAN+U (U = 1 eV on Pu)", "before_relaxation": {"source": "a calculated one from the Alexandria database", "space_group": "P-31m", "cell": {"a": 7.272, "c": 6.892}, "sites": [["Tl", "1a", 0, 0, 0], ["Pu", "2d", "1/3", "2/3", 0.5], ["Cl", "6k", 0.3702, 0, 0.2734]]}}, "notes_on_the_results": {"notes": ["The crystal's relaxation began in space group P-31m with 9 atoms in the primitive cell, and didn't keep that symmetry.", "Through its 6 Cl, Tl shares corners with 12 Pu. Through its 6 Cl, Pu shares edges with 3 Pu, and corners with 6 Tl.", "No other structure of this formula was found to lie lower.", "The magnetic order is undecided, since the lowest states are too close to rank with confidence.", "Occupations of the f shells' natural orbitals, out of 1 for each spin, with U = 1 eV on Pu: Pu, majority 1.00 × 2, 0.99 × 3, 0.51, 0.04 and minority 0.03, 0.02 × 2, 0.01 × 3, 0.00. These 5f orbitals are found without spin–orbit coupling, which would mix them, so the real states are combinations of them.", "The electrons with a U may settle in several states, and this is the lowest that a search found in this cell. The orbitals with a U have less symmetry than the starting structure, and the atoms were free to follow. An order of f orbitals can distort a crystal far more here than it really does.", "The band gap is direct, at the zone-boundary point k = (0, 1, 0). Both edges of the gap belong to the majority spin. Here k is in the reciprocal axes of the conventional cell."]}, "run_times": {"relaxation_and_ground_state": ["The learned potential PET-OMat, first guess at the structure, which DFT may not use (9 atoms): 8 s on 4 vCPUs (AMD EPYC).", "r²SCAN+U single point, 14 runs (9 atoms, spin-polarised): from 23 s (16 k-points, light settings) to 10 min (4×4×4 k-mesh) on 4 vCPUs (Intel Xeon), summing to 42 min.", "r²SCAN+U single point, 11 runs (spin-polarised): from 25 s to 2.2 min (both of those: 18 atoms, 24 k-points, light settings) on 16 vCPUs (AMD EPYC), summing to 8.9 min.", "r²SCAN+U search for the lowest filling of the orbitals, 3 runs (9 atoms, spin-polarised, light settings): from 59 s (8 k-points) to 4.8 min (12 k-points) on 4 vCPUs (Intel Xeon), summing to 10 min.", "r²SCAN+U relaxation, 5 runs (spin-polarised): from 80 s (9 atoms, 64 k-points, 2 steps) to 7.1 min (9 atoms, 64 k-points, 13 steps) on 16 vCPUs (AMD EPYC), summing to 17 min.", "r²SCAN+U single point with band energies, 2 runs (9 atoms, 120 k-points, spin-polarised): 51 s (bands at 5 k-points) and 64 s (bands at 126 k-points) on 16 vCPUs (AMD EPYC).", "r²SCAN+U single point with band energies (9 atoms, 48 k-points, bands at 13 k-points, spin-polarised): 1.9 min on 4 vCPUs (Intel Xeon).", "r²SCAN+U+SOC single point with band energies, 2 runs (9 atoms, 48 k-points): 18 min (bands at 13 k-points) and 50 min (with a search for the band edges over many further k-points) on 16 vCPUs (Intel Xeon).", "Together these used 29 vCPU-hours."]}}